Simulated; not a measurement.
{"formula": "YbTe", "space_group": "Fm-3m", "property": "the elastic constants, and the bulk, shear and Young's moduli", "method": {"name": "small strains, starting from the crystal as relaxed in r²SCAN+rVV10", "program": "our DFT code", "run_in": "r²SCAN+rVV10", "as_run": ["Our DFT code strained the relaxed crystal, in r²SCAN+rVV10."], "in_general": "The cell is strained slightly along each independent direction, its atoms are relaxed, and the elastic constants are read from the stresses, in the ground state's own method and magnetic order. The moduli are Hill's means for a dense polycrystal at 0 K. They say how a perfect crystal gives at first, and nothing of when it yields or breaks. Our DFT code, VASP or ABINIT gives the forces and stresses, and our own scripts fit the constants to them. Outside our DFT code they also relax the atoms, and they correct VASP's stress for its cutoff."}, "notes": ["Our DFT code strained the relaxed crystal, in r²SCAN+rVV10."], "values": {"bulk_modulus_in_GPa": 45, "shear_modulus_in_GPa": 33, "Young's_modulus_in_GPa": 79}, "structure": {"cell": {"a": 6.226}, "sites": [["Yb", "4a", 0, 0, 0], ["Te", "4b", 0.5, 0.5, 0.5]], "relaxed_in": "r²SCAN+rVV10", "starting_structure": "a measured one from the Crystallography Open Database"}, "notes_on_the_results": {"notes": ["Elastic constants in GPa (atoms relaxed under strains of about 2%): C₁₁ = 121, C₁₂ = 6.8, C₄₄ = 22.3.", "A polycrystal, by Hill's mean: bulk modulus 44.9 GPa, shear modulus 32.9 GPa, Young's modulus 79.3 GPa, Poisson's ratio 0.21."]}, "run_times": {"this_calculation": ["Our DFT code, r²SCAN+rVV10 relaxation in a fixed cell for the elastic constants, 2 runs (2 atoms, 19×19×19 k-mesh, 1 step): 22 to 47 s each on 16 vCPUs (Intel Xeon)."]}}